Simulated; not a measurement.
{"formula": "C14H20CaO2", "space_group": "Fdd2", "property": "orbital make-up of the electronic states", "method": {"name": "r²SCAN+rVV10, with Löwdin's projections of the states", "program": "our DFT code", "known_error": "In our tests on 61 crystals, our DFT code and VASP agreed within 0.05 eV on a centre and 1 point on a share nine times in ten, but another choice of orbitals often changes a share by 10 to 60% of itself, and typically moves a centre by 0.1 eV, or by 0.3 for an early metal's d and 0.7 for a metal's p."}, "notes": ["Our DFT code projects the states on free atoms' orbitals, made orthogonal by Löwdin's method, and our own script averages over energy, so counts and shares are approximate.", "A shell's centre is the mean energy of the middle 80% of its filled states, over all its element's atoms, and its marks are the means around their 10% and 90% points. Its count includes its share of the bonds, so a formally empty shell has one too.", "What a shell has below the lowest energy that is counted, as in the 2s bands of N, O and F, is left out, so its count can be short.", "Energies are from the valence-band top, and states are counted down to −12 eV. A shell may have gaps between its marks, so its centre is a mean and needn't be a level. Weight in a distant band can pull a mark far out, and the centre too.", "The shares of the highest filled and the lowest empty state are means over any states that are degenerate with them. Those within 0.3 eV can differ, since a flatter band nearby can outweigh that state.", "The rest of the states lies in shells that aren't named, such as most elements' outer s, or in no orbital, as between the atoms. Most metals' empty p shells aren't projected on, so their neighbours' counts and shares take in part of that weight.", "The empty d shell of Ca is projected on for the shares, and not for the counts.", "The d shell of Ca is wide enough to take in part of the neighbours' states, so its weight in the filled states can be too high.", "The remaining notes are on the crystal's structure and ground state.", "In a crystal of molecules, the gap in r²SCAN+rVV10 was typically 35 to 45% narrower than by G₀W₀ in our tests."], "structure": {"cell": {"a": 13.443, "b": 21.622, "c": 8.993}, "sites": [["Ca", "8a", 0, 0, 0.0067], ["H", "16b", 0.0112, 0.2666, 0.1728], ["H", "16b", 0.0635, 0.3166, 0.437], ["H", "16b", 0.0368, 0.0528, 0.5545], ["H", "16b", 0.0666, 0.3392, 0.0051], ["H", "16b", 0.0854, 0.3757, 0.6792], ["H", "16b", 0.0744, 0.1497, 0.1684], ["H", "16b", 0.0882, 0.1428, 0.7039], ["H", "16b", 0.1149, 0.499, 0.1481], ["H", "16b", 0.0903, 0.4796, 0.8426], ["H", "16b", 0.1119, 0.1271, 0.8959], ["C", "16b", 0.0425, 0.0226, 0.6521], ["C", "16b", 0.0509, 0.2438, 0.2617], ["C", "16b", 0.0787, 0.27, 0.3999], ["C", "16b", 0.0837, 0.1819, 0.2593], ["C", "16b", 0.1182, 0.4193, 0.6459], ["C", "16b", 0.1098, 0.1074, 0.7843], ["C", "16b", 0.1214, 0.4738, 0.7326], ["O", "16b", 0.0374, 0.0589, 0.7848]], "relaxed_in": "r²SCAN+rVV10", "starting_structure": "a measured one from the Crystallography Open Database"}, "values": {"filled_shells": {"H 1s": {"electrons_per_atom": 0.7, "centre_eV": -5.86, "lower_mark_eV": -8.8, "upper_mark_eV": -3.3}, "C 2p": {"electrons_per_atom": 2.9, "centre_eV": -4.62, "lower_mark_eV": -8.3, "upper_mark_eV": -0.3}, "O 2p": {"electrons_per_atom": 4.3, "centre_eV": -5.0, "lower_mark_eV": -8.4, "upper_mark_eV": -2.1}}, "shares_within_0.3_eV_of_the_valence_band_top_percent": {"C 2p": 92, "Ca 3d": 5, "O 2p": 1, "the rest": 1}, "shares_within_0.3_eV_of_the_conduction_band_bottom_percent": {"Ca 3d": 41, "C 2p": 34, "H 1s": 5, "the rest": 20}, "shares_of_the_highest_filled_state_percent": {"C 2p": 91, "Ca 3d": 6, "O 2p": 2, "the rest": 1}, "shares_of_the_lowest_empty_state_percent": {"Ca 3d": 38, "C 2p": 33, "H 1s": 7, "the rest": 21}}, "ground_state": {"method": "r²SCAN+rVV10", "program": "our DFT code", "energy_above_hull_meV_per_atom": 217, "magnetic_order": "none"}, "notes_on_the_results": {"notes": ["The remaining notes are on the crystal's structure and ground state.", "Its volume ends 7% smaller than in the measured structure from which it began. The calculation leaves out thermal and zero-point expansion."]}, "run_times": {"this_property": ["Our DFT code, r²SCAN+rVV10 single point with density of states, 2 runs (74 atoms, 4×4×4 k-mesh, 8×8×8 k-mesh for the density of states): 3.1 to 3.9 min each on 16 vCPUs (AMD EPYC).", "Of these, the runs added for the analysis of the shells (methods run: r²SCAN+rVV10) used 50 vCPU-minutes.", "Of these, the runs added for the analysis of the band edges (methods run: r²SCAN+rVV10) used 63 vCPU-minutes.", "A calculation may also rest on runs that weren't added for it."]}}